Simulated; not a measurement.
{"formula": "NiTe5", "space_group": "Cmmm", "property": "magnetic ground state among collinear orders", "method": {"name": "r²SCAN+rVV10", "program": "dft", "known_error": "On metals of V to Ni other than oxides and halides in our tests, it told rightly whether a magnet has a net moment or is an antiferromagnet in 82 of 96, made strong magnets' net moments 14% too large on average, and gave moments to 13 of 22 that have no magnetic order. Its competing phases and elements may have used any of our builds. Put on one zero, their energies agreed within 0.13 meV per atom in nine of ten, but about one magnetic run in fifty ended in another state."}, "notes": ["The moments are spins alone, and a site's is that within a sphere whose radius is about 0.4 of its atom's shortest bond.", "The values with spin–orbit coupling rest on a further run, with no atom moved and the spins started along c. All the others leave it out.", "Plain r²SCAN's moments in the antiferromagnetic metals that we tested were about right where the measured ones are large, but 1 to 2 μB too high where those are about 2 μB or less. Plain r²SCAN also gives moments, small or large, to many metals that have no magnetic order."], "caution": "Some of these results are doubtful; see the notes after them.", "values": {"magnetic_order": "antiferromagnetic", "kind_of_order_is_decided_in_this_method": false, "net_moment_μB_per_formula_unit": 0.0, "site_moments_μB": {"Ni": [0.15, -0.15]}, "with_spin_orbit": {"sizes_of_spin_moments_μB": {"Ni": 0.27}}, "without_it_on_the_same_k_points": {"sizes_of_spin_moments_μB": {"Ni": 0.27}}, "list_of_orders": [{"order": "the ground state's order (spins opposed in all of the Ni–Ni pairs at 3.92 Å, none at 5.98 Å and half at 7.57 Å)", "energy_meV_per_magnetic_atom": -2.4}, {"order": "parallel spins", "energy_meV_per_magnetic_atom": 0}, {"order": "spins opposed in half of the Ni–Ni pairs at 3.92 Å, none at 5.98 Å and 3/4 at 7.57 Å", "energy_meV_per_magnetic_atom": 1.1}, {"order": "spins opposed in half of the Ni–Ni pairs at 3.92 Å, none at 5.98 Å and 1/4 at 7.57 Å", "energy_meV_per_magnetic_atom": 1.4}, {"order": "spins opposed in all of the Ni–Ni pairs at 3.92 Å, all at 5.98 Å and half at 7.57 Å (0.4 μB on Ni)", "energy_meV_per_magnetic_atom": 8.8}]}, "structure": {"cell": {"a": 3.927, "b": 14.977, "c": 5.992}, "sites": [["Ni", "2a", 0, 0, 0], ["Te", "2d", 0, 0, 0.5], ["Te", "4i", 0, 0.3872, 0], ["Te", "4j", 0, 0.3506, 0.5]], "relaxed_in": "r²SCAN+rVV10", "starting_structure": "a calculated one from the Alexandria database"}, "ground_state": {"method": "r²SCAN+rVV10", "program": "dft", "energy_above_hull_meV_per_atom": 118}, "notes_on_the_results": {"notes": ["By their coarse meshes of k-points, the list's energies can be several meV off.", "The magnetic order is undecided, since the lowest states are too close to rank with confidence. The values are for one of them. Spins are opposed in all of the Ni–Ni pairs at 3.93 Å. The spins form alternating (110) layers, 3.8 Å apart. The pairs that Te bridges at over 140° are Ni–Te–Ni at 5.99 Å (180°), all parallel. DFT often gives a metal weak moments that the real one lacks, so this one's may not be real.", "This is the lowest state found from nine collinear starts. The list's distances and energies, per Ni, are from rougher runs with fewer k-points, on the structure to which parallel spins first relaxed. With the two compared states relaxed and with the full k-points, this state lies 0.9 meV per Ni below the state without moments. The list leaves out the state without moments, which lies at +2.9."]}}